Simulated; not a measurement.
{"formula": "MgZrPt2", "space_group": "Fm-3m", "property": "plasma frequency and Fermi velocity", "method": {"name": "r²SCAN", "program": "The DFT code and BoltzTraP2 26.3.1", "known_error": "In our tests on 28 metals, its plasma frequencies missed the measured ones by 13% in the median and were mostly too high, most of all in the magnets Fe and FeSn, at 1.7 and 2.6 times the measured."}, "notes": ["BoltzTraP2 interpolated the bands from 256 irreducible k-points. The sums over the Fermi surface are at 300 K, without spin–orbit coupling. The plasma frequency is Drude's, unscreened. All electrons are taken to have one mean free path λ, which isn't calculated. Correlations that make electrons heavier are left out."], "values": {"plasma_frequency_eV": 6.63, "rms_fermi_velocity_1e5_m_per_s": 7.71, "resistivity_times_mean_free_path_1e-16_ohm_m2": 8.76}, "structure": {"cell": {"a": 6.518}, "sites": [["Mg", "4a", 0, 0, 0], ["Zr", "4b", 0.5, 0.5, 0.5], ["Pt", "8c", 0.25, 0.25, 0.25]], "relaxed_in": "r²SCAN", "starting_structure": "a calculated one from the Alexandria database"}, "ground_state": {"method": "r²SCAN", "program": "dft", "energy_above_hull_meV_per_atom": 26, "magnetic_order": "none"}, "notes_on_the_results": {"notes": ["On their own k-mesh, these sums have 0.49 states per eV and atom at the Fermi level.", "The remaining notes are on the crystal's structure and ground state.", "The crystal's relaxation began in space group Pmmn with 8 atoms in the primitive cell, and ended within 0.03 Å of the higher symmetry of space group Fm-3m."]}, "run_times": {"this_property": ["r²SCAN single point with band energies, 5 runs (4 atoms, 9×9×9 k-mesh): from 10 s (bands at 45 k-points) to 14 s (bands at 320 k-points) on 4 vCPUs (Intel Xeon), summing to 58 s.", "BoltzTraP2, band interpolation and Boltzmann transport, 3 runs (4 atoms, 3 bands): from 8 s (45 irreducible k-points) to 9 s (104 irreducible k-points) on 4 vCPUs (AMD EPYC), summing to 25 s.", "Together these used 5.5 vCPU-minutes."]}}